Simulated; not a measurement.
{"formula": "NaTl", "space_group": "P6_3/mmc", "property": "relaxed structure and formation energy", "method": {"name": "r²SCAN", "program": "our DFT code", "known_error": "On alloys and other crystals with few anions or none in our tests, it missed measured formation enthalpies by 0.05 eV per atom and volumes by 1.5% on average. Its competing phases and elements may have used any of our builds. Put on one zero, their energies agreed within 0.13 meV per atom in nine of ten, but about one magnetic run in fifty ended in another state."}, "notes": ["A learned potential took the relaxation's first steps, and DFT finished it. No distortion of lower symmetry was looked for, except any that an order of spins or orbitals brings, so the crystal may be unstable against one.", "The hull is built from a list of measured and predicted phases of these elements, in the same method. Most of those were relaxed by a learned potential and then loosely by DFT, which in a few left the potential's cell as it was.", "Without spin–orbit coupling, which lowers free atoms of Tl, Pb, Bi and Po, the cohesive energy is too high.", "The states at the Fermi level are averaged over about 0.1 eV.", "A label such as Tl1 counts that element's sites, in the structure's order.", "The formation energy is relative to bcc Na and hcp Tl.", "A real form can lie above another if it is made at high pressure or temperature. DFT can also misrank two forms, as r²SCAN puts rutile above anatase, and hcp Co above bcc."], "structure": {"cell": {"a": 5.161, "c": 10.276}, "sites": [["Na", "4f", "1/3", "2/3", 0.5797], ["Tl", "2b", 0, 0, 0.25], ["Tl", "2c", "1/3", "2/3", 0.25]], "relaxed_in": "r²SCAN", "before_relaxation": {"source": "a calculated one from the Materials Project", "space_group": "P6_3/mmc", "cell": {"a": 5.163, "c": 10.223}, "sites": [["Na", "4f", "1/3", "2/3", 0.5783], ["Tl", "2b", 0, 0, 0.25], ["Tl", "2c", "1/3", "2/3", 0.25]]}}, "values": {"formation_energy_eV_per_atom": -0.119, "energy_above_hull_meV_per_atom": 47, "cohesive_energy_eV_per_atom": 1.7, "band_gap_eV": 0.0, "states_at_fermi_level_per_eV_per_atom": 0.17, "unenhanced_sommerfeld_coefficient_mJ_per_K2_per_mol_of_atoms": 0.41, "density_g_per_cm3": 6.37, "volume_Å3_per_atom": 29.63, "magnetic_order": "none", "formation_energy_with_spin_orbit_eV_per_atom": -0.163, "band_gap_with_spin_orbit_eV": 0.0, "states_at_fermi_level_with_spin_orbit_per_eV_per_atom": null, "dimensions_of_bonding": 3, "is_polar": false, "nearest_neighbours_Å": {"Tl–Tl": 2.98, "Na–Tl": 3.39}, "neighbours": {"Na": "7 Tl (1 at 3.39 and 6 at 3.46 Å) and 4 Na (3 at 3.40 and 1 at 3.50 Å)", "Tl1": "3 Tl at 2.98 Å and 6 Na at 3.46 Å", "Tl2": "3 Tl at 2.98 Å and 8 Na (2 at 3.39 and 6 at 3.46 Å)"}, "lowest_mixture_of_other_formulas": [{"formula": "Na3Tl4", "space_group": "R-3m", "share_of_atoms": 0.583, "formation_energy_eV_per_atom": -0.151, "structure_is_from": "the Materials Project"}, {"formula": "Na3Tl2", "space_group": "C2/m", "share_of_atoms": 0.417, "formation_energy_eV_per_atom": -0.148, "structure_is_by_analogy": true}], "energy_above_that_mixture_meV_per_atom": 31}, "measured": ["Measured on NaTl (B32, Fd-3m): formation enthalpy -37.6 kJ/mol, or -0.195 eV/atom.", "Measured on NaTl (B32, Fd-3m): formation enthalpy -37.6 kJ/mol.", "Measured on NaTl (Fd-3m): formation enthalpy -33.08 kJ/mol (298 K).", "Measured on NaTl (Fd-3m): volume 25.97 Å³/atom (diffraction)."], "notes_on_the_results": {"notes": ["The values with spin–orbit coupling rest on a further run, with no atom moved. All the others leave it out. In our tests on six compounds, our DFT code and VASP differed by 0.01 eV per atom on average in the coupling's effect on the formation energy. The states vary steeply with energy near the Fermi level, so their average can be far from the density at that level itself.", "The crystal lies 47 meV per atom above another structure of this formula, a measured one (COD 1522845) in space group Fd-3m. That structure has a formation energy of −0.165 eV per atom and 26.2 Å³ per atom, and is listed with 4 atoms in its primitive cell. On its own mesh of k-points, that structure's gap is zero in r²SCAN.", "The relaxed crystal is itself among the listed phases, one from the Materials Project, and the Materials Project or the COD lists a sample in its space group.", "No moments survive from a start with parallel spins.", "Its electrons could fill whole bands, but these overlap the next by at least 0.76 eV."]}, "run_times": {"relaxation_and_ground_state": ["Our DFT code, r²SCAN single point, 4 runs (8 atoms): from 6 s (196 k-points, light settings) to 11 s (500 k-points) on 4 vCPUs (AMD EPYC), summing to 36 s.", "Our DFT code, r²SCAN relaxation (8 atoms, 196 k-points, 5 steps): 13 s on 4 vCPUs (AMD EPYC).", "Our DFT code, r²SCAN single point with band energies (8 atoms, 256 k-points, bands at 108 k-points): 5 s on 16 vCPUs (AMD EPYC).", "Our DFT code, r²SCAN single point with density of states (8 atoms, 108 k-points, 864-point k-mesh for the density of states): 7 s on 4 vCPUs (AMD EPYC).", "Our DFT code, r²SCAN+SOC single point with density of states (8 atoms, 108 k-points, 864-point k-mesh for the density of states): 10 s on 16 vCPUs (AMD EPYC).", "Together these used 7.7 vCPU-minutes."]}}